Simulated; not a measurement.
{"formula": "AcAmN2", "space_group": "R-3m", "property": "plasma frequency and Fermi velocity", "method": {"name": "r²SCAN", "program": "The DFT code and BoltzTraP2 26.3.1", "known_error": "In our tests on 28 metals, its plasma frequencies missed the measured ones by 13% in the median and were mostly too high, most of all in the magnets Fe and FeSn, at 1.7 and 2.6 times the measured."}, "notes": ["BoltzTraP2 interpolated the bands from 290 irreducible k-points. The sums over the Fermi surface are at 300 K, without spin–orbit coupling. The plasma frequency is Drude's, unscreened. All electrons are taken to have one mean free path λ, which isn't calculated. Correlations that make electrons heavier are left out.", "In reality an actinide's 5f bands are much changed by spin–orbit coupling and by correlation, which are left out, so these figures are only a rough guide wherever those bands reach the Fermi level.", "These are the figures of the magnetic order that is given, and can change much with that order.", "The remaining notes are on the crystal's structure and ground state.", "Nearly all the compounds of Am from which the hull is built are copies of like elements' compounds, so a missing competing phase is likelier than usual.", "A partly filled 5f shell has several states in r²SCAN, and a calculation can end in one that is up to 0.1 eV per atom above the lowest, with another gap and another ranking of the magnetic orders. In our tests, r²SCAN's volumes for metals with moments on americium ran from 4 to 15% too large. In our tests against measurement, r²SCAN bound trivalent americium too weakly, by about 0.8 eV for each Am atom, and tetravalent by 0.4. So it can make americium divalent where it really isn't.", "The ground state's moments on americium are the spins alone, without the orbital moments that spin–orbit coupling brings. In trivalent americium, the usual kind, the orbital moment cancels the spin, so americium may really have no moment.", "DFT can miss strong correlation in the 5f bands of americium, so the real states at the Fermi level may be quite different.", "r²SCAN can give a metal moments that are too large, or that the real one lacks, and can choose the wrong order."], "caution": "The crystal's structure or ground state is in some doubt; see the notes after the results.", "values": {"plasma_frequency_eV": 2.47, "rms_fermi_velocity_1e5_m_per_s": 2.82, "resistivity_times_mean_free_path_1e-16_ohm_m2": 23.4, "lowest_plasma_frequency_eV": 1.54, "highest_plasma_frequency_eV": 2.82, "resistivity_times_mean_free_path_along_best_axis_1e-16_ohm_m2": 17.7, "resistivity_times_mean_free_path_along_worst_axis_1e-16_ohm_m2": 65.6, "spin_polarisation_of_current_percent": 87}, "structure": {"cell": {"a": 3.703, "c": 18.28}, "sites": [["Ac", "3a", 0, 0, 0], ["Am", "3b", 0, 0, 0.5], ["N", "6c", 0, 0, 0.2408]], "relaxed_in": "r²SCAN", "starting_structure": "a guess, made by putting other elements into another crystal's structure, with its cell estimated from like compounds, by learned potentials and a fit to DFT's volumes"}, "ground_state": {"method": "r²SCAN", "program": "dft", "energy_above_hull_meV_per_atom": 88, "magnetic_order": "ferromagnetic"}, "notes_on_the_results": {"notes": ["The plasma frequency is 2.82 eV in the ab plane and 1.54 along c, with a root mean square of 2.47.", "The resistivity times λ is 17.7 × 10⁻¹⁶ Ω m² in the ab plane and 65.6 along c, with a harmonic mean of 23.4.", "The mean plasma frequency is 2.38 eV for the majority spin and 0.64 eV for the minority spin, which add in squares. In these sums the two spins have 0.50 and 0.03 states per eV and atom, with root-mean-square velocities of 2.80 and 3.25 × 10⁵ m/s. With one relaxation time, the current's spin polarisation is 87%, in favour of the majority spin.", "The remaining notes are on the crystal's structure and ground state.", "Spin–orbit coupling takes the ground state's density of states at the Fermi level from 0.54 to 0.83 per eV per atom. So large a change may come from a sharp peak, and is then unreliable."]}, "run_times": {"this_property": ["r²SCAN single point with band energies, 3 runs (4 atoms, 3,200 k-points, spin-polarised): from 30 s (bands at 132 k-points) to 48 s (bands at 290 k-points) on 16 vCPUs (Intel Xeon), summing to 1.9 min.", "BoltzTraP2, band interpolation and Boltzmann transport, 2 runs (4 atoms, 4 bands): 4 s (132 irreducible k-points) and 4 s (290 irreducible k-points) on 4 vCPUs (AMD EPYC).", "Together these used 31 vCPU-minutes."]}}